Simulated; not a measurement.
{"material": "amorphous Tm₀.₉La₀.₁O₁.₅ on Ga₂AsSb", "family": "amorphous insulators on silicon, germanium and other cubic channels", "design": {"channel": "Ga2AsSb", "host": "Tm", "guest": "La", "share": 0.1, "nitrogen": 0}, "what": "one periodic stack of amorphous Tm₀.₉La₀.₁O₁.₅ and Ga₂AsSb(001), with two interfaces", "formula": "Ga48La5Tm49As20O93Sb20", "method": "A stack is periodic, with two abrupt interfaces on Ga₂AsSb(001), and has no native oxide, interlayer, hydrogen or fixed charge. Both of the channel's faces end in Ga. The insulator has just enough extra anions to take the electrons of the faces' cut bonds. The channel is an unstrained, ordered cell of eight atoms, and not a random alloy. The insulator was melted and quenched between the faces by the learned potential PET-MAD, with every mass set to 25 u, under restraints that keep the channel whole, its back bonds free of anions, the anions apart and the film unpolarised. Then r²SCAN relaxed it for up to about eight steps at one k-point, with the channel's inner planes held, and lined up the two sides by the potentials at their atoms. The insulator's edges are medians over 6 cells of the glass alone, which PET-MAD quenched and r²SCAN relaxed. They are from PBE0 with 1/ε∞ of exact exchange, in one snapshot of PET-MAD's zero-point and 300 K vibrations. The channel's edges are HSE06's at r²SCAN's lattice, with the valence edge raised as spin–orbit coupling raises r²SCAN's. The code is our DFT code, but for the channel's lattice and spin–orbit shift and the glass's ε∞, which are VASP's.", "check_against_measurements": {"summary": "This method failed its check, against internal photoemission from one group on 12 channels and photoemission from seven groups on silicon. Between channels, a change in the insulator's conduction edge over the channel's valence edge was 0.68 eV off (root mean square), where 0.5 was allowed and predicting no change gives 0.70. A change of insulator was 0.69 eV off for electrons, against 0.64, and 0.87 for holes, against 0.92. Without silica, both were about twice as far off as predicting no change. Against internal photoemission, the conduction edges of insulators other than silica lay 0.5 eV too low on silicon, on average, and 0.5 eV too high on germanium. Barriers for holes were 0.7 eV too high on average, and Al₂O₃'s and HfO₂'s on silicon 0.9 to 2.3 eV too high. Nine of the alloy channels weren't compared, SiGe among them. The channel's gap, which the barrier for electrons subtracts, is unchecked, as are the density, the permittivity and the bonds.", "properties": {}}, "known_limit": "Where our DFT code holds a lanthanide's 4f shell in the core, it uses pslibrary's PAW files with an added f projector. That projector was set by agreement with VASP, so a repeat in VASP isn't wholly independent.", "caveats": ["The potential feels no long-range field, and it sets where the ions near the interface end up, and so the interface's dipole. Melting eight pairs again in r²SCAN moved their mean barriers by up to 0.7 eV, and the standard errors leave that out.", "A stack has a gap if r²SCAN gives it over 0.3 eV at its one k-point. The others are averaged in, and the mean is unsound if they are the majority.", "The learned potential treated Tm as Lu. DFT has Tm with its 4f shell in the core, so the edges leave out any 4f levels.", "By our own rule, a cell is partly crystallised if its cations' strongest Bragg peak is over half a perfect crystal's. Glassy ones have 0.15 to 0.4 of it, and some lie between.", "The hybrid's gaps of these glasses can miss those of real films by about 2 eV either way. Silica's is 9.9 eV against a measured 8.9 (Afanas'ev and Stesmans, 2000)."], "this_stack": {"electron_barrier_ev": 2.645, "hole_barrier_ev": 2.573, "r2scan_gap_at_one_k_point_ev": 1.243}, "mean_of_all_stacks": {"electron_barrier_ev": 2.437, "hole_barrier_ev": 2.782, "percent_with_a_gap": 100.0}, "partly_crystallised": false, "strongest_bragg_peak_of_the_cations": 0.225, "mean_atom_of_the_channel_faces": {"bonds_to_insulator_anions": 2.062, "bonds_to_insulator_cations": 0.062, "bonds_along_the_face": 0.0, "share_with_under_four_bonds": 0.062}, "largest_force_left_ev_angstrom": 0.379, "quench_ps": 13.8, "structure_from_learned_potential": {"lattice_angstrom": [[11.814, 0.0, 0.0], [0.0, 11.814, 0.0], [0.0, 0.0, 32.269]], "sites_fractional": [["Ga", 0.9654, 0.9613, 0.46], ["Ga", 0.2595, 0.2774, 0.4544], ["Ga", 0.9941, 0.4804, 0.4512], ["Ga", 0.2717, 0.7829, 0.4433], ["Ga", 0.4947, 0.9698, 0.4625], ["Ga", 0.7475, 0.3484, 0.4826], ["Ga", 0.4619, 0.4857, 0.4605], ["Ga", 0.7658, 0.7626, 0.4523], ["As", 0.1217, 0.3677, 0.4081], ["Sb", 0.3857, 0.1263, 0.4156], ["As", 0.1144, 0.8785, 0.4079], ["Sb", 0.3801, 0.6254, 0.4052], ["As", 0.6199, 0.3858, 0.4208], ["Sb", 0.8576, 0.1361, 0.4257], ["As", 0.6292, 0.8791, 0.4117], ["Sb", 0.8778, 0.6222, 0.4074], ["Ga", 0.998, 0.2347, 0.3688], ["Ga", 0.2431, 0.006, 0.3666], ["Ga", 0.0115, 0.7488, 0.3632], ["Ga", 0.236, 0.4994, 0.3645], ["Ga", 0.5139, 0.2495, 0.368], ["Ga", 0.7466, 0.0111, 0.369], ["Ga", 0.5183, 0.7549, 0.3644], ["Ga", 0.7354, 0.4995, 0.3665], ["As", 0.125, 0.125, 0.3203], ["Sb", 0.375, 0.375, 0.3203], ["As", 0.125, 0.625, 0.3203], ["Sb", 0.375, 0.875, 0.3203], ["As", 0.625, 0.125, 0.3203], ["Sb", 0.875, 0.375, 0.3203], ["As", 0.625, 0.625, 0.3203], ["Sb", 0.875, 0.875, 0.3203], ["Ga", 0.0087, 0.0, 0.2746], ["Ga", 0.2413, 0.25, 0.2746], ["Ga", 0.0087, 0.5, 0.2746], ["Ga", 0.2413, 0.75, 0.2746], ["Ga", 0.5087, 0.0, 0.2746], ["Ga", 0.7413, 0.25, 0.2746], ["Ga", 0.5087, 0.5, 0.2746], ["Ga", 0.7413, 0.75, 0.2746], ["As", 0.125, 0.375, 0.2288], ["Sb", 0.375, 0.125, 0.2288], ["As", 0.125, 0.875, 0.2288], ["Sb", 0.375, 0.625, 0.2288], ["As", 0.625, 0.375, 0.2288], ["Sb", 0.875, 0.125, 0.2288], ["As", 0.625, 0.875, 0.2288], ["Sb", 0.875, 0.625, 0.2288], ["Ga", 0.0087, 0.25, 0.183], ["Ga", 0.2413, 0.0, 0.183], ["Ga", 0.0087, 0.75, 0.183], ["Ga", 0.2413, 0.5, 0.183], ["Ga", 0.5087, 0.25, 0.183], ["Ga", 0.7413, 0.0, 0.183], ["Ga", 0.5087, 0.75, 0.183], ["Ga", 0.7413, 0.5, 0.183], ["As", 0.125, 0.125, 0.1373], ["Sb", 0.375, 0.375, 0.1373], ["As", 0.125, 0.625, 0.1373], ["Sb", 0.375, 0.875, 0.1373], ["As", 0.625, 0.125, 0.1373], ["Sb", 0.875, 0.375, 0.1373], ["As", 0.625, 0.625, 0.1373], ["Sb", 0.875, 0.875, 0.1373], ["Ga", 0.0104, 0.0013, 0.0919], ["Ga", 0.2416, 0.2465, 0.0919], ["Ga", 0.001, 0.5087, 0.0906], ["Ga", 0.2529, 0.7388, 0.0918], ["Ga", 0.5061, 0.0037, 0.0922], ["Ga", 0.7444, 0.2485, 0.0898], ["Ga", 0.512, 0.4972, 0.0898], ["Ga", 0.741, 0.7468, 0.088], ["As", 0.1173, 0.371, 0.049], ["Sb", 0.3826, 0.1314, 0.0431], ["As", 0.1402, 0.8816, 0.0506], ["Sb", 0.3977, 0.6332, 0.0444], ["As", 0.6322, 0.3703, 0.0405], ["Sb", 0.8889, 0.1322, 0.0437], ["As", 0.6159, 0.8802, 0.0447], ["Sb", 0.8789, 0.6309, 0.0353], ["Ga", 0.9868, 0.2857, 0.9955], ["Ga", 0.2714, 0.9751, 0.0008], ["Ga", 0.0704, 0.7448, 0.0026], ["Ga", 0.2478, 0.4961, 0.0145], ["Ga", 0.5405, 0.2281, 0.9927], ["Ga", 0.7362, 0.0137, 0.0072], ["Ga", 0.4898, 0.8342, 0.9838], ["Ga", 0.7637, 0.4648, 0.9901], ["Tm", 0.8918, 0.8453, 0.9191], ["Tm", 0.4691, 0.8278, 0.8924], ["O", 0.5366, 0.1688, 0.6023], ["Tm", 0.9703, 0.8171, 0.8234], ["O", 0.435, 0.626, 0.6724], ["O", 0.4713, 0.571, 0.508], ["O", 0.7044, 0.3186, 0.6525], ["O", 0.3002, 0.4344, 0.84], ["Tm", 0.8608, 0.0307, 0.7533], ["O", 0.7883, 0.933, 0.8719], ["Tm", 0.8302, 0.9614, 0.6308], ["Tm", 0.1324, 0.1017, 0.776], ["Tm", 0.3997, 0.51, 0.618], ["O", 0.9978, 0.9914, 0.8006], ["O", 0.8002, 0.5939, 0.6738], ["O", 0.2819, 0.9977, 0.7864], ["O", 0.3015, 0.4432, 0.7453], ["O", 0.2768, 0.252, 0.8945], ["O", 0.0667, 0.2722, 0.9471], ["O", 0.8042, 0.7932, 0.6138], ["Tm", 0.6107, 0.987, 0.7052], ["Tm", 0.3802, 0.3196, 0.7941], ["Tm", 0.0776, 0.7685, 0.512], ["Tm", 0.445, 0.0064, 0.8158], ["O", 0.5316, 0.3607, 0.7549], ["O", 0.0548, 0.3456, 0.6861], ["O", 0.1459, 0.7834, 0.8358], ["O", 0.2884, 0.0649, 0.6576], ["Tm", 0.6386, 0.4638, 0.7962], ["Tm", 0.1821, 0.8791, 0.8929], ["O", 0.9766, 0.4555, 0.8803], ["Tm", 0.1229, 0.1451, 0.6737], ["Tm", 0.7684, 0.8031, 0.5467], ["O", 0.3334, 0.4005, 0.4805], ["O", 0.5296, 0.9617, 0.517], ["O", 0.2088, 0.1943, 0.4986], ["Tm", 0.8862, 0.2942, 0.7902], ["Tm", 0.6365, 0.2074, 0.8386], ["Tm", 0.4555, 0.4906, 0.7184], ["Tm", 0.3404, 0.026, 0.7208], ["O", 0.9086, 0.7021, 0.8761], ["O", 0.0711, 0.9527, 0.502], ["O", 0.7173, 0.4943, 0.9371], ["O", 0.4833, 0.1722, 0.8011], ["O", 0.3319, 0.841, 0.982], ["O", 0.6066, 0.7399, 0.568], ["O", 0.5065, 0.9507, 0.9407], ["Tm", 0.9011, 0.071, 0.8538], ["Tm", 0.965, 0.4992, 0.5446], ["Tm", 0.6416, 0.5701, 0.5394], ["Tm", 0.1703, 0.6999, 0.6033], ["Tm", 0.3249, 0.6301, 0.9457], ["Tm", 0.2875, 0.6175, 0.8477], ["O", 0.0105, 0.019, 0.6433], ["O", 0.0237, 0.4171, 0.7954], ["O", 0.2259, 0.8169, 0.6489], ["O", 0.5315, 0.3643, 0.8441], ["La", 0.4279, 0.7728, 0.5344], ["O", 0.1424, 0.9952, 0.7204], ["O", 0.1863, 0.5578, 0.9], ["Tm", 0.1185, 0.4157, 0.6298], ["Tm", 0.0584, 0.87, 0.6827], ["O", 0.204, 0.2573, 0.6242], ["O", 0.3422, 0.7013, 0.7921], ["O", 0.5737, 0.5213, 0.599], ["O", 0.7266, 0.1136, 0.7184], ["O", 0.2333, 0.1983, 0.7254], ["O", 0.4905, 0.1283, 0.6935], ["O", 0.4004, 0.3477, 0.5858], ["O", 0.0103, 0.9379, 0.8832], ["O", 0.8869, 0.8329, 0.4847], ["Tm", 0.8817, 0.5508, 0.835], ["O", 0.6492, 0.7786, 0.8988], ["Tm", 0.6155, 0.2586, 0.7078], ["O", 0.3485, 0.8304, 0.7226], ["O", 0.6476, 0.1205, 0.9774], ["O", 0.29, 0.087, 0.5665], ["O", 0.4989, 0.9603, 0.7553], ["O", 0.8917, 0.4081, 0.489], ["Tm", 0.2222, 0.8252, 0.7755], ["O", 0.3188, 0.6207, 0.5713], ["O", 0.4965, 0.7075, 0.9494], ["O", 0.4376, 0.5649, 0.8921], ["Tm", 0.1279, 0.3497, 0.8525], ["O", 0.7991, 0.8714, 0.7854], ["O", 0.3069, 0.748, 0.8965], ["O", 0.1493, 0.4229, 0.5588], ["O", 0.9516, 0.463, 0.6121], ["O", 0.1994, 0.2578, 0.8019], ["O", 0.0304, 0.7155, 0.6476], ["O", 0.0316, 0.6702, 0.5631], ["O", 0.5311, 0.8355, 0.8266], ["Tm", 0.8616, 0.324, 0.8989], ["O", 0.8178, 0.6076, 0.5562], ["O", 0.3022, 0.4351, 0.9631], ["Tm", 0.7043, 0.796, 0.8371], ["Tm", 0.2335, 0.0162, 0.5111], ["Tm", 0.2636, 0.6912, 0.6927], ["La", 0.8529, 0.4075, 0.6816], ["Tm", 0.4932, 0.7697, 0.76], ["O", 0.7649, 0.1696, 0.8918], ["O", 0.7878, 0.1378, 0.805], ["O", 0.2115, 0.8479, 0.5577], ["O", 0.3384, 0.9623, 0.8728], ["O", 0.8837, 0.379, 0.9687], ["O", 0.4595, 0.2503, 0.9437], ["O", 0.9121, 0.6716, 0.7894], ["O", 0.2508, 0.064, 0.9533], ["Tm", 0.2566, 0.2662, 0.5594], ["Tm", 0.2885, 0.947, 0.6087], ["O", 0.4496, 0.8803, 0.599], ["O", 0.7787, 0.3781, 0.8384], ["O", 0.6825, 0.7106, 0.4948], ["O", 0.8792, 0.9008, 0.7012], ["O", 0.9784, 0.2343, 0.8546], ["Tm", 0.395, 0.2132, 0.6422], ["Tm", 0.5814, 0.007, 0.5808], ["O", 0.7935, 0.9415, 0.9609], ["O", 0.07, 0.5603, 0.4924], ["O", 0.2393, 0.7057, 0.4924], ["O", 0.7588, 0.9766, 0.5686], ["O", 0.6471, 0.9504, 0.6423], ["O", 0.2231, 0.5542, 0.6452], ["Tm", 0.4073, 0.3863, 0.8933], ["La", 0.8124, 0.7306, 0.7298], ["Tm", 0.6022, 0.3377, 0.5968], ["O", 0.7655, 0.3813, 0.7491], ["O", 0.161, 0.6168, 0.9876], ["Tm", 0.8932, 0.6417, 0.6198], ["O", 0.4696, 0.3705, 0.6667], ["La", 0.0259, 0.5734, 0.9312], ["O", 0.5489, 0.0753, 0.8719], ["Tm", 0.2503, 0.5344, 0.5175], ["Tm", 0.6756, 0.0231, 0.9178], ["Tm", 0.6148, 0.6055, 0.9046], ["O", 0.6284, 0.8, 0.7114], ["Tm", 0.2379, 0.2576, 0.9574], ["O", 0.6785, 0.3781, 0.533], ["La", 0.5935, 0.7445, 0.6402], ["Tm", 0.1439, 0.3565, 0.7456], ["O", 0.5642, 0.5948, 0.759], ["O", 0.6985, 0.604, 0.8405], ["Tm", 0.3991, 0.0909, 0.9134], ["O", 0.9831, 0.1847, 0.7484], ["O", 0.0506, 0.7838, 0.9468], ["O", 0.1235, 0.7463, 0.73], ["O", 0.3481, 0.8987, 0.4734]]}, "structure_after_r2scan": {"lattice_angstrom": [[11.814, 0.0, 0.0], [0.0, 11.814, 0.0], [0.0, 0.0, 32.269]], "sites_fractional": [["Ga", 0.9613, 0.9595, 0.4604], ["Ga", 0.2558, 0.2754, 0.4548], ["Ga", 0.9895, 0.4785, 0.452], ["Ga", 0.2651, 0.7801, 0.4433], ["Ga", 0.4879, 0.9688, 0.4632], ["Ga", 0.74, 0.3525, 0.4838], ["Ga", 0.455, 0.4864, 0.4607], ["Ga", 0.7626, 0.7607, 0.453], ["As", 0.118, 0.3668, 0.4084], ["Sb", 0.3847, 0.1273, 0.4159], ["As", 0.11, 0.8781, 0.4078], ["Sb", 0.3762, 0.626, 0.405], ["As", 0.616, 0.3879, 0.4212], ["Sb", 0.8566, 0.1341, 0.4257], ["As", 0.6261, 0.8785, 0.4126], ["Sb", 0.8763, 0.6223, 0.4078], ["Ga", 0.9962, 0.2335, 0.3686], ["Ga", 0.2423, 0.0052, 0.3673], ["Ga", 0.0098, 0.747, 0.3629], ["Ga", 0.2339, 0.4978, 0.3647], ["Ga", 0.5134, 0.2496, 0.368], ["Ga", 0.7446, 0.0095, 0.3693], ["Ga", 0.5173, 0.7536, 0.3647], ["Ga", 0.7342, 0.4992, 0.3669], ["As", 0.125, 0.125, 0.3203], ["Sb", 0.375, 0.375, 0.3203], ["As", 0.125, 0.625, 0.3203], ["Sb", 0.375, 0.875, 0.3203], ["As", 0.625, 0.125, 0.3203], ["Sb", 0.875, 0.375, 0.3203], ["As", 0.625, 0.625, 0.3203], ["Sb", 0.875, 0.875, 0.3203], ["Ga", 0.0087, 0.0, 0.2746], ["Ga", 0.2413, 0.25, 0.2746], ["Ga", 0.0087, 0.5, 0.2746], ["Ga", 0.2413, 0.75, 0.2746], ["Ga", 0.5087, 0.0, 0.2746], ["Ga", 0.7413, 0.25, 0.2746], ["Ga", 0.5087, 0.5, 0.2746], ["Ga", 0.7413, 0.75, 0.2746], ["As", 0.125, 0.375, 0.2288], ["Sb", 0.375, 0.125, 0.2288], ["As", 0.125, 0.875, 0.2288], ["Sb", 0.375, 0.625, 0.2288], ["As", 0.625, 0.375, 0.2288], ["Sb", 0.875, 0.125, 0.2288], ["As", 0.625, 0.875, 0.2288], ["Sb", 0.875, 0.625, 0.2288], ["Ga", 0.0087, 0.25, 0.183], ["Ga", 0.2413, 0.0, 0.183], ["Ga", 0.0087, 0.75, 0.183], ["Ga", 0.2413, 0.5, 0.183], ["Ga", 0.5087, 0.25, 0.183], ["Ga", 0.7413, 0.0, 0.183], ["Ga", 0.5087, 0.75, 0.183], ["Ga", 0.7413, 0.5, 0.183], ["As", 0.125, 0.125, 0.1373], ["Sb", 0.375, 0.375, 0.1373], ["As", 0.125, 0.625, 0.1373], ["Sb", 0.375, 0.875, 0.1373], ["As", 0.625, 0.125, 0.1373], ["Sb", 0.875, 0.375, 0.1373], ["As", 0.625, 0.625, 0.1373], ["Sb", 0.875, 0.875, 0.1373], ["Ga", 0.0111, 0.0008, 0.0927], ["Ga", 0.2442, 0.2438, 0.0917], ["Ga", 0.0016, 0.5086, 0.0912], ["Ga", 0.2538, 0.7384, 0.0927], ["Ga", 0.5076, 0.0031, 0.0925], ["Ga", 0.7443, 0.2475, 0.0904], ["Ga", 0.5143, 0.4955, 0.0903], ["Ga", 0.741, 0.7465, 0.0883], ["As", 0.1161, 0.368, 0.0498], ["Sb", 0.3869, 0.1305, 0.0426], ["As", 0.142, 0.882, 0.0522], ["Sb", 0.3985, 0.6322, 0.0452], ["As", 0.6326, 0.3678, 0.0419], ["Sb", 0.8875, 0.1293, 0.0447], ["As", 0.6139, 0.8775, 0.0455], ["Sb", 0.8838, 0.6337, 0.0375], ["Ga", 0.9792, 0.2863, 0.9974], ["Ga", 0.269, 0.9768, 0.0019], ["Ga", 0.0769, 0.7417, 0.0049], ["Ga", 0.2497, 0.4914, 0.0161], ["Ga", 0.5482, 0.2247, 0.9918], ["Ga", 0.737, 0.0093, 0.0082], ["Ga", 0.4813, 0.8365, 0.9858], ["Ga", 0.7656, 0.4728, 0.9957], ["Tm", 0.8996, 0.8373, 0.9232], ["Tm", 0.4663, 0.8323, 0.8934], ["O", 0.5308, 0.1679, 0.6046], ["Tm", 0.9756, 0.8173, 0.8326], ["O", 0.4234, 0.6225, 0.6748], ["O", 0.4611, 0.5705, 0.5084], ["O", 0.6988, 0.319, 0.6552], ["O", 0.3063, 0.4336, 0.8408], ["Tm", 0.8537, 0.0334, 0.7545], ["O", 0.8127, 0.9092, 0.8667], ["Tm", 0.8192, 0.9575, 0.6328], ["Tm", 0.1287, 0.1002, 0.7788], ["Tm", 0.3888, 0.509, 0.6197], ["O", 0.9902, 0.9807, 0.8017], ["O", 0.7978, 0.5861, 0.6792], ["O", 0.2774, 0.9958, 0.7886], ["O", 0.3056, 0.4347, 0.7465], ["O", 0.2761, 0.2533, 0.8969], ["O", 0.0513, 0.2699, 0.9467], ["O", 0.788, 0.7885, 0.616], ["Tm", 0.6176, 0.9757, 0.7123], ["Tm", 0.385, 0.3149, 0.796], ["Tm", 0.0728, 0.7701, 0.5124], ["Tm", 0.4429, 0.0021, 0.8167], ["O", 0.538, 0.3587, 0.7563], ["O", 0.0492, 0.341, 0.6881], ["O", 0.1486, 0.7797, 0.8398], ["O", 0.277, 0.0621, 0.6591], ["Tm", 0.6391, 0.4627, 0.8003], ["Tm", 0.1873, 0.8776, 0.9001], ["O", 0.9747, 0.4483, 0.8832], ["Tm", 0.1131, 0.1434, 0.6759], ["Tm", 0.7615, 0.7979, 0.548], ["O", 0.3295, 0.3975, 0.481], ["O", 0.5168, 0.9631, 0.5183], ["O", 0.2054, 0.193, 0.4991], ["Tm", 0.8915, 0.2976, 0.7957], ["Tm", 0.6403, 0.2017, 0.8417], ["Tm", 0.4582, 0.4891, 0.7203], ["Tm", 0.3343, 0.0195, 0.7217], ["O", 0.9219, 0.6859, 0.8847], ["O", 0.0683, 0.9554, 0.5016], ["O", 0.713, 0.5217, 0.9467], ["O", 0.49, 0.1669, 0.8025], ["O", 0.3224, 0.8427, 0.9799], ["O", 0.5961, 0.7413, 0.5667], ["O", 0.5027, 0.954, 0.9446], ["Tm", 0.9058, 0.0666, 0.8559], ["Tm", 0.9565, 0.5005, 0.5456], ["Tm", 0.6315, 0.5684, 0.5402], ["Tm", 0.1577, 0.696, 0.6048], ["Tm", 0.3265, 0.6266, 0.9462], ["Tm", 0.2894, 0.6168, 0.8479], ["O", 0.0024, 0.0166, 0.6453], ["O", 0.032, 0.4206, 0.7989], ["O", 0.214, 0.8121, 0.6507], ["O", 0.531, 0.3567, 0.8454], ["La", 0.4151, 0.7714, 0.5351], ["O", 0.1319, 0.9913, 0.7233], ["O", 0.1893, 0.5476, 0.8999], ["Tm", 0.1086, 0.412, 0.6309], ["Tm", 0.0471, 0.8673, 0.6846], ["O", 0.1953, 0.2534, 0.6252], ["O", 0.325, 0.6883, 0.7876], ["O", 0.5625, 0.5225, 0.6005], ["O", 0.7243, 0.1199, 0.7192], ["O", 0.2266, 0.1928, 0.7271], ["O", 0.4829, 0.1181, 0.6947], ["O", 0.3922, 0.3459, 0.588], ["O", 0.0183, 0.9363, 0.8879], ["O", 0.8827, 0.833, 0.4853], ["Tm", 0.8719, 0.5503, 0.8411], ["O", 0.6487, 0.7989, 0.8983], ["Tm", 0.5998, 0.2499, 0.7067], ["O", 0.3331, 0.8278, 0.7238], ["O", 0.6526, 0.1146, 0.9771], ["O", 0.2863, 0.086, 0.568], ["O", 0.4883, 0.952, 0.7559], ["O", 0.8842, 0.4091, 0.4896], ["Tm", 0.2096, 0.8248, 0.7767], ["O", 0.3096, 0.6198, 0.5724], ["O", 0.4946, 0.7133, 0.9507], ["O", 0.4414, 0.5626, 0.8952], ["Tm", 0.133, 0.3558, 0.8538], ["O", 0.7426, 0.8934, 0.7745], ["O", 0.3086, 0.7436, 0.8973], ["O", 0.1429, 0.4233, 0.5604], ["O", 0.9429, 0.4603, 0.6131], ["O", 0.2026, 0.2567, 0.8037], ["O", 0.0181, 0.7132, 0.6487], ["O", 0.0202, 0.672, 0.5629], ["O", 0.5174, 0.8235, 0.827], ["Tm", 0.8744, 0.3083, 0.9029], ["O", 0.8066, 0.6042, 0.5585], ["O", 0.3007, 0.4304, 0.9649], ["Tm", 0.7018, 0.7927, 0.8328], ["Tm", 0.2324, 0.0156, 0.5116], ["Tm", 0.2501, 0.6845, 0.6963], ["La", 0.8471, 0.4012, 0.688], ["Tm", 0.48, 0.7637, 0.7607], ["O", 0.7726, 0.1515, 0.8941], ["O", 0.7918, 0.1399, 0.8078], ["O", 0.2032, 0.8467, 0.558], ["O", 0.3375, 0.9634, 0.8759], ["O", 0.8755, 0.3793, 0.9714], ["O", 0.4721, 0.2517, 0.9426], ["O", 0.8642, 0.6997, 0.8012], ["O", 0.2466, 0.0664, 0.9546], ["Tm", 0.2492, 0.2652, 0.5606], ["Tm", 0.2761, 0.9441, 0.6105], ["O", 0.4388, 0.8778, 0.6008], ["O", 0.7784, 0.3708, 0.8456], ["O", 0.6811, 0.7033, 0.4947], ["O", 0.8644, 0.8994, 0.701], ["O", 0.9871, 0.2296, 0.8561], ["Tm", 0.3854, 0.2075, 0.6433], ["Tm", 0.5719, 0.0048, 0.5829], ["O", 0.7959, 0.932, 0.9631], ["O", 0.065, 0.5573, 0.493], ["O", 0.2335, 0.7035, 0.4925], ["O", 0.7487, 0.9722, 0.5703], ["O", 0.6376, 0.9509, 0.6458], ["O", 0.2125, 0.5522, 0.6463], ["Tm", 0.4107, 0.3854, 0.8951], ["La", 0.7948, 0.7304, 0.7311], ["Tm", 0.5941, 0.3381, 0.6], ["O", 0.781, 0.4067, 0.7587], ["O", 0.1656, 0.614, 0.99], ["Tm", 0.8786, 0.6361, 0.623], ["O", 0.4664, 0.3635, 0.668], ["La", 0.0293, 0.5656, 0.9335], ["O", 0.5512, 0.0621, 0.8733], ["Tm", 0.245, 0.5321, 0.5178], ["Tm", 0.6761, 0.0034, 0.9184], ["Tm", 0.6154, 0.6191, 0.9092], ["O", 0.6123, 0.7869, 0.7096], ["Tm", 0.2248, 0.2572, 0.9578], ["O", 0.6699, 0.3779, 0.5337], ["La", 0.5751, 0.7481, 0.6399], ["Tm", 0.1452, 0.352, 0.7475], ["O", 0.5631, 0.5941, 0.7632], ["O", 0.6929, 0.6008, 0.8468], ["Tm", 0.4006, 0.0933, 0.9156], ["O", 0.9818, 0.1882, 0.752], ["O", 0.0617, 0.783, 0.9496], ["O", 0.1061, 0.744, 0.7328], ["O", 0.3427, 0.8961, 0.4726]]}, "definitions": "The barrier for holes is the channel's valence edge less the insulator's, and that for electrons is the insulator's conduction edge less the channel's. By our own rule, the glass's valence edge passes over one filled level for every 20 anions, which in oxides usually puts it 0.2 to 0.7 eV under the highest, and with nitrogen can put it further. Its conduction edge passes over up to as many empty levels that are spread over fewer than ten atoms.", "run_times": ["r²SCAN and HSE06 on the channel's crystal in our DFT code (8 atoms): 91 s on 16 vCPUs (AMD EPYC).", "melt, quench and vibrations of the glass with PET-MAD, 6 runs (100 atoms): 745 to 1,384 s each on 4 vCPUs (AMD EPYC, Intel Xeon).", "r²SCAN relaxation of the glass in our DFT code, 6 runs (100 atoms): 175 to 673 s each on 16 vCPUs (AMD EPYC, Intel Xeon).", "levels of the glass in our DFT code, once with HSE06 and twice with dielectric-dependent PBE0, 6 runs (100 atoms): 272 to 358 s each on 16 vCPUs (AMD EPYC, Intel Xeon).", "melt and quench of the insulator on the channel with PET-MAD, 10 runs (235 atoms): 714 to 1,458 s each on 16 vCPUs (AMD EPYC, Intel Xeon).", "r²SCAN relaxation of the stack in our DFT code, 10 runs (235 atoms): 340 to 862 s each on 16 vCPUs (AMD EPYC, Intel Xeon)."]}